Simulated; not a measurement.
{"formula": "CaLaRhPt", "space_group": "Amm2", "property": "electric field gradients and quadrupole couplings", "method": {"name": "r²SCAN", "program": "dft", "known_error": "These runs use's own PAW data, which differ from the ground state's."}, "notes": ["The gradients are for atoms at rest. Vzz is the tensor's principal value of largest size. A coupling is the size of eQVzz/h, for the isotope's tabulated quadrupole moment Q (Stone, IAEA, INDC(NDS)-0833, 2021).", "Spin–orbit coupling is left out, which can move the gradients at and beside Pt. In our tests it moved some heavy elements' by next to nothing, and Bi's in Bi₂Se₃ by over half.", "We haven't compared a gradient at Pt with measurement, so the known error doesn't cover it."], "caution": "Some of these results are doubtful; see the notes after them.", "structure": {"cell": {"a": 4.21, "b": 3.984, "c": 11.1}, "sites": [["Ca", "2a", 0, 0, 0], ["La", "2b", 0.5, 0, 0.2809], ["Rh", "2a", 0, 0, 0.7221], ["Pt", "2b", 0.5, 0, 0.5587]], "relaxed_in": "r²SCAN", "starting_structure": "a calculated one from the Alexandria database"}, "values": {"sites": {"Ca": {"Vzz_1e21_V_per_m2": -1.27, "asymmetry": 0.33, "isotope": "43Ca", "quadrupole_coupling_size_MHz": 1.25, "highest_NQR_line_MHz": 0.265}, "La": {"Vzz_1e21_V_per_m2": -2.79, "asymmetry": 0.76, "isotope": "139La", "quadrupole_coupling_size_MHz": 13.9, "highest_NQR_line_MHz": 2.8}, "Rh": {"Vzz_1e21_V_per_m2": 6.17, "asymmetry": 0.84}, "Pt": {"Vzz_1e21_V_per_m2": -17.3, "asymmetry": 0.96, "Vzz_axis": "along a"}}}, "ground_state": {"method": "r²SCAN", "program": "dft", "energy_above_hull_meV_per_atom": 47, "magnetic_order": "none"}, "notes_on_the_results": {"notes": ["By Löwdin's projections in the DFT code, Pt's d orbitals hold 9.17 electrons, and dxy + dx²−y² − (dxz + dyz)/2 − dz² is −0.01, with z along the axis of Vzz. These counts move charge from anions to cations, so they compare only between sites with like neighbours, and to about 0.03 electron. A positive imbalance makes Vzz more positive, but uneven p orbitals, which aren't counted, often outweigh it.", "The gradient at Pt is what is left of large parts that cancel.", "At Ca, La and Rh, a coarser mesh of k-points may change the gradient by up to a quarter, or by 0.04 × 10²¹ V/m² where it is small.", "Where the asymmetry is near 1, Vzz's sign and axis say little."]}, "run_times": {"this_property": ["r²SCAN single point with electric field gradients (4 atoms, 11,172 k-points): 30 s on 16 vCPUs (AMD EPYC).", "r²SCAN single point with electric field gradients on a coarser k-mesh as a check (4 atoms, 4,200 k-points): 3.3 min on 4 vCPUs (Intel Xeon).", "r²SCAN single point (4 atoms, 2,304 k-points): 52 s on 4 vCPUs (AMD EPYC).", "Together these used 25 vCPU-minutes."]}}